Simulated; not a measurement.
{"formula": "YAg2Sn", "space_group": "Pmmn", "property": "Mössbauer parameters", "of": {"nucleus": "119Sn"}, "method": {"name": "r²SCAN", "program": "dft", "known_error": "In our tests its isomer shifts missed 27 measured ones by 0.12 mm/s on average, and its splittings were typically a quarter off, and too large for tin(II)."}, "notes": ["The parameters are for atoms at rest. Velocities are for the γ ray of 23.87 keV. The splitting has the sign of eQVzz, for the excited level's tabulated quadrupole moment Q of −132 mb (Stone, IAEA, INDC(NDS)-0833, 2021).", "The isomer shift is against CaSnO₃ or SnO₂, from the density at the nucleus by a straight line that is fitted to the measured shifts of 27 sites. How well it ranks similar crystals hasn't been tested.", "Spin–orbit coupling is left out, which can move the gradients at and beside Sn. In our tests it moved some heavy elements' by next to nothing, and Bi's in Bi₂Se₃ by over half."], "values": {"sites": {"Sn": {"isomer_shift_mm_per_s": 1.77, "quadrupole_splitting_mm_per_s": 0.94, "Vzz_1e21_V_per_m2": -10.9, "asymmetry": 0.48, "Vzz_axis": "along b"}}}, "structure": {"origin_choice": 2, "cell": {"a": 4.689, "b": 6.152, "c": 6.136}, "sites": [["Y", "2a", 0.25, 0.25, 0.108], ["Ag", "4e", 0.25, 0.5094, 0.6442], ["Sn", "2b", 0.25, 0.75, 0.2422]], "relaxed_in": "r²SCAN", "starting_structure": "a calculated one from the Alexandria database"}, "ground_state": {"method": "r²SCAN", "program": "dft", "energy_above_hull_meV_per_atom": 104, "magnetic_order": "none"}, "notes_on_the_results": {"notes": ["By Löwdin's projections, Sn's valence shell holds 1.44 s and 3.45 p electrons, of which the p orbital along the axis of Vzz holds 1.22 electrons, and the two across it 1.11 each on average. These counts move charge from anions to cations, so they compare only between sites with like neighbours, and to about 0.03 electron. In our tests an imbalance of under 0.2 electron followed the gradient poorly. In a few test crystals an s electron was worth about +3.6 mm/s of shift, and a p electron −0.4."]}, "run_times": {"this_property": ["r²SCAN single point with electric field gradients, 2 runs (8 atoms): 12 s (1,120 k-points) and 17 s (2,200 k-points) on 16 vCPUs (AMD EPYC).", "r²SCAN single point (8 atoms, 504 k-points): 56 s on 4 vCPUs (Intel Xeon).", "Together these used 11 vCPU-minutes."]}}